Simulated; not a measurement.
{"formula": "Y3O3Se", "space_group": "R-3", "property": "refractive index and optical absorption", "method": {"name": "r²SCAN by independent particles, moved to HSE06's gap, without excitons, local fields, phonons or spin–orbit coupling", "program": "dft", "known_error": "In our tests on 54 crystals with direct gaps over 1.2 eV, it missed the refractive index measured below the gap by 3% on average, while Abbe numbers were about a quarter too high, and absorption near the edge was often only half the measured."}, "notes": ["The onsets share the error of HSE06's gap. In our tests on 150 semiconductors to which it gave 1 to 4 eV, HSE06 missed the measured gap by 0.3 eV on average, and was up to about 1 eV too narrow in ionic ones.", "Coordinates of k are in the reciprocal axes of the conventional cell."], "structure": {"cell": {"a": 6.583, "c": 20.246}, "sites": [["Y", "18f", -0.0001, 0.3304, 0.4038], ["O", "18f", 0.0001, 0.3325, 0.6241], ["Se", "6c", 0, 0, 0.1667]], "relaxed_in": "r²SCAN", "starting_structure": "a calculated one from the Alexandria database"}, "values": {"refractive_index_at_long_wavelengths": 2.52, "electronic_permittivity": 6.33, "refractive_index_at_589_nm": 2.87, "refractive_index_at_589_nm_by_polarisation": {"across c": 2.89, "along c": 2.83}, "birefringence_at_long_wavelengths": 0.032, "birefringence_at_589_nm": 0.064, "abbe_number": null, "onset_of_direct_absorption_at_1_per_μm_eV": 1.58, "onset_above_band_gap_eV": 0.51, "onset_of_direct_absorption_at_10_per_μm_eV": 1.83, "direct_absorption_at_589_nm_per_μm": 15, "efficiency_of_an_ideal_solar_cell_0.5_μm_thick_by_direct_absorption_percent": 18.1}, "ground_state": {"method": "r²SCAN", "program": "dft", "energy_above_hull_meV_per_atom": 34, "magnetic_order": "none"}, "notes_on_the_results": {"notes": ["Every transition is moved up by 0.44 eV, which makes the least direct gap 1.57 eV, as in HSE06. The band gap in HSE06 is 1.06 eV, and without phonons nothing is absorbed between the two.", "The transition across r²SCAN's least direct gap, at the zone-boundary point k = (0, 0, 1.5), is weak: its Kane energy 2|p|²/m is 0.26 eV, as a mean over polarisations (0.00 across c and 0.78 along c). No transition at that point up to 3.0 eV higher has a mean Kane energy of 1 eV.", "Some polarisation reaches 1 per μm at 1.57 eV, and at 1.78 eV all of them do, a spread of 0.22 eV. By axis, it is first reached at 1.78 eV across c and 1.57 eV along c.", "Up to 9 eV, the mean ε₂, smoothed, has peaks of 6.5 at 2.3 eV, 8.1 at 7.4 eV and 8.0 at 8.1 eV.", "Light of 589 nm lies above the direct gap, so the index there is the real part of a complex one, which we haven't tested and which can change fast with the wavelength. The mean index doesn't rise from 656 nm to 486, where it is 3.41 and 2.48, so it has no Abbe number.", "Sunlight (AM1.5G) offers 45.1 mA/cm² above the band gap of 1.06 eV, of which a film 500 nm thick on a mirror, with no reflection at its front, absorbs 25.9 by direct transitions. With only the radiative loss of a perfect absorber with that gap, a film's efficiency would be 18.1%. With so indirect a gap a real film also absorbs with a phonon's help, as silicon does, and could be far more efficient.", "The remaining notes are on the crystal's structure and ground state.", "At its size, the gap in r²SCAN is typically 20 to 40% too narrow, by our tests, and can be under half the real one."]}, "run_times": {"this_property": ["HSE06 single point with band energies (14 atoms, 4×4×4 k-mesh, bands at 1 k-point): 38 s on 16 vCPUs (AMD EPYC).", "r²SCAN single point with independent-particle optics, 2 runs (14 atoms, 162 k-points): 26 s (1 k-point for the optics, 50 empty bands) and 41 min (81 empty bands) on 4 vCPUs (AMD EPYC).", "Together these used 3.0 vCPU-hours."]}}